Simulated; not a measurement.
{"series": "the O 1s line of O that is bonded to three Y and one Si at an interface, from that of the amorphous Y₂O₃ there, by the stack", "what_changes": "the stack, and the atom's own place and strain", "about": "These values are gathered from the members' own records, and the series may have further members that aren't given here. A pair of members is compared in the methods that have both. The methods disagree on it if two put it in opposite orders, each by more than any stated margin, and it's otherwise too close to tell if one is within that margin. Signs are counted likewise. A percentage is null where the mean size is within the margin. Agreement between methods doesn't show that they're right.", "quantities": [{"quantity": "its shift, in eV", "methods_and_checks": ["XPS binding energies by ΔSCF in VASP 6.6.1, with plane waves to 420 eV and PAW potentials, in the screened hybrid HSE06, the meta-GGA r²SCAN and the GGA PBEsol, each self-consistent. A binding energy is the total energy with one core electron taken from one atom, less the ground state's, with the atoms held. The valence electrons relax about the hole. The hole is spherical and has no spin, and the other core electrons are frozen, so there are no multiplets, spin–orbit splittings, satellites or widths. The structures were relaxed beforehand in our DFT code's HSE06. The runs have the one k-point (¼, ¼, ¼). The electron leaves the cell, and the hole's periodic images are removed by this study's own solution of Komsa and Pasquarello's model, with the layers' calculated optical permittivities. That leaves a lone hole at its nearest interface, with the thick layer on each side going on for ever, and with any layer of under 8.5 Å between them as it is. No layer has free carriers. Each binding energy is calculated as a difference from the same line in a gas, and put on an absolute scale by the measured O 1s at 539.9 eV in H₂O (as given in Huang, J. Chem. Theory Comput., 20, 7990, 2024). A shift uses no measured value. The valence edge of amorphous Y₂O₃ is its bulk's, at the layer's middle in the clean stack, in each functional's own bands, and a crystal's includes spin–orbit coupling. Its distance from this cell's last filled level is our DFT code's, with r²SCAN's for PBEsol. A measurement from the Fermi level is higher by that level's height over the edge. Against measurements, this study's HSE06 values (r²SCAN's at metals) were off on average by 0.32 eV (28.4%) in 55 shifts of atoms at interfaces or defects (with the right sign in 50 of the 51 of 0.3 eV or more), 0.33 eV (12.1%) in 16 shifts between layers (with the right sign in 16 of the 16 of 0.3 eV or more) and 0.42 eV (42% of a typical shift of 1 eV) in 38 lines counted from another element's or from a metal's Fermi level. Our marks are 25% with nine right signs in ten for each of the first two groups, and 0.5 eV for the third. By those, the first misses. Without GeO₂'s values, whose miss led us to change Ge's PAW file, the first group was 0.29 eV (26.6%) off, and the first misses. 49 more measured values have no calculated one. A measured peak's assignment to a bonding is itself often inferred, and some were measured on another shell, as Ga's and Ge's 3d. Of the shifts in the first two groups, O's 12 were 0.50 eV (32.1%) off. As a test of the frozen core, HSE06's shifts between gas molecules were set against all-electron ΔSCF in PySCF: O 1s was, on average over 15 shifts, 0.02 eV (1%) off. Each value is one atom's, in one small model, and atoms of one bonding differ by a few tenths of an eV in a glass. The core is frozen but for the hole."], "members": [{"member": "O153 in a stack of amorphous Y₂O₃ on amorphous SiO₂, 1.0 Å into the amorphous Y₂O₃ from interface 2", "HSE06": 1.5, "r²SCAN": 1.48, "PBEsol": 1.37}, {"member": "O99 in a stack of amorphous Y₂O₃ on amorphous SiO₂, at interface 1", "HSE06": 2.29, "r²SCAN": 2.25, "PBEsol": 2.08}], "agreement": {"margin": 0.1, "all methods": {"on_each_member's_sign": {"agree": 2, "disagree": 0}, "on_each_pair's_order": {"agree": 1, "disagree": 0}}, "r²SCAN against HSE06": {"on_each_member's_sign": {"agree": 2, "disagree": 0}, "on_each_pair's_order": {"agree": 1, "disagree": 0}, "mean_difference": -0.03, "mean_absolute_difference_as_percent_of_the_mean_size": 1.6, "mean_absolute_difference_in_changes_between_members_as_percent_of_their_mean_size": 2.5}, "PBEsol against HSE06": {"on_each_member's_sign": {"agree": 2, "disagree": 0}, "on_each_pair's_order": {"agree": 1, "disagree": 0}, "mean_difference": -0.17, "mean_absolute_difference_as_percent_of_the_mean_size": 9.0, "mean_absolute_difference_in_changes_between_members_as_percent_of_their_mean_size": 10.1}}}]}